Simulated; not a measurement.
{"formula": "Cd(NO3)(OH)·H2O", "space_group": "Pbca", "property": "relaxed structure and formation energy", "method": {"name": "r²SCAN+rVV10", "program": "dft", "known_error": "On layered crystals in our tests, it missed measured formation enthalpies by 0.08 eV per atom and volumes by 1.9% on average. Its competing phases and elements may have used any of our builds. Put on one zero, their energies agreed within 0.13 meV per atom in nine of ten, but about one magnetic run in fifty ended in another state."}, "notes": ["The hull is built from a list of measured and predicted phases of these elements, in the same method. Most of those were relaxed by a learned potential and then loosely by DFT, which in a few left the potential's cell as it was.", "The formation energy leaves out zero-point energy, which matters with so much hydrogen.", "A label such as H1 counts that element's sites, in the structure's order.", "The formation energy is relative to hcp Cd, N₂ molecules, H₂ molecules and O₂ molecules.", "The gap in r²SCAN+rVV10 is typically 20 to 30% too narrow, by our tests."], "caution": "Some of these results are doubtful; see the notes after them.", "structure": {"cell": {"a": 6.786, "b": 13.317, "c": 8.894}, "sites": [["Cd", "8c", 0.2198, 0.2247, 0.0149], ["N", "8c", 0.176, 0.0839, 0.2627], ["H", "8c", -0.0205, 0.6068, 0.9429], ["H", "8c", 0.0313, 0.6633, 0.7379], ["H", "8c", 0.0714, 0.5845, 0.6077], ["O", "8c", 0.0116, 0.6737, 0.9084], ["O", "8c", 0.0433, 0.6555, 0.6237], ["O", "8c", 0.1443, 0.0545, 0.1304], ["O", "8c", 0.1388, 0.0315, 0.3726], ["O", "8c", 0.2497, 0.1715, 0.2783]], "relaxed_in": "r²SCAN+rVV10", "before_relaxation": {"source": "a calculated one from the Materials Project", "space_group": "Pbca", "cell": {"a": 7.141, "b": 13.723, "c": 9.036}, "sites": [["Cd", "8c", 0.1453, 0.2415, 0.0042], ["N", "8c", 0.1335, 0.082, 0.2523], ["H", "8c", 0.0931, 0.6066, 0.9072], ["H", "8c", 0.1069, 0.6767, 0.7284], ["H", "8c", 0.1172, 0.5924, 0.6022], ["O", "8c", 0.1, 0.6778, 0.8912], ["O", "8c", 0.1109, 0.6645, 0.6123], ["O", "8c", 0.1194, 0.0434, 0.1256], ["O", "8c", 0.1269, 0.0346, 0.3704], ["O", "8c", 0.1564, 0.1758, 0.258]]}}, "values": {"formation_energy_eV_per_atom": -0.925, "energy_above_hull_meV_per_atom": 0, "cohesive_energy_eV_per_atom": 3.66, "band_gap_eV": 3.81, "gap_is_direct": true, "least_direct_gap_eV": 3.81, "density_g_per_cm3": 3.46, "volume_Å3_per_atom": 10.05, "magnetic_order": "none", "dimensions_of_bonding": 2, "is_polar": false, "nearest_neighbours_Å": {"H–O": 0.97, "N–O": 1.23, "Cd–O": 2.16}, "neighbours": {"Cd": "7 O at 2.16 to 2.54 Å", "N": "3 O (1 at 1.23, 1 at 1.26 and 1 at 1.28 Å)", "H1": "1 O at 0.97 Å, facing 1 O at 2.08 Å (O–H···O 141°)", "H2": "1 O at 1.02 Å, facing 1 O at 1.53 Å (O–H···O 179°)", "H3": "1 O at 0.98 Å, facing 1 O at 1.93 Å (O–H···O 165°)", "O1": "1 H at 0.97 Å and 2 Cd at 2.16 and 2.18 Å (Cd–O–Cd 106°)", "O2": "2 H at 0.98 and 1.02 Å (105° apart) and 2 Cd at 2.36 and 2.46 Å (Cd–O–Cd 92°)", "O3": "1 N at 1.26 Å and 1 Cd at 2.54 Å (N–O–Cd 94°)", "O4": "1 N at 1.23 Å", "O5": "1 N at 1.28 Å and 2 Cd at 2.46 and 2.53 Å"}, "shortest_distances_of_other_pairs_Å": {"Cd–Cd": 3.47}, "lowest_mixture_of_other_formulas": [{"formula": "Cd(NO3)(OH)", "space_group": "P2_1/c", "share_of_atoms": 0.7, "formation_energy_eV_per_atom": -0.852, "structure_is_by_analogy": true}, {"formula": "H2O", "space_group": "R-3", "share_of_atoms": 0.3, "formation_energy_eV_per_atom": -1.067, "structure_is_from": "the Materials Project"}], "energy_above_that_mixture_meV_per_atom": -8}, "measured": ["Measured: volume 10.44 Å³/atom (diffraction)."], "notes_on_the_results": {"notes": ["DFT reaches this structure both by itself and after a learned potential has taken the relaxation's first steps. No distortion of lower symmetry was looked for, except any that an order of spins or orbitals brings, so the crystal may be unstable against one.", "The crystal's relaxation moved far from the starting structure.", "Through its 7 O, Cd shares edges with 2 Cd and 1 N, and corners with 2 Cd and 1 N. Through its 3 O, N shares an edge with 1 Cd, and a corner with 1 Cd.", "The strongest bonds, judged by their lengths, form layers, and the shortest contact between those is H–O at 1.93 Å. Between atoms other than H it is O–O at 2.88 Å.", "No moments survive from a start with parallel spins.", "The band gap is direct, at Γ."]}, "run_times": {"relaxation_and_ground_state": ["The learned potential PET-MAD, first guess at the structure, which DFT may not use (80 atoms): 29 s on 4 vCPUs (Intel Xeon).", "r²SCAN+rVV10 single point (80 atoms, 12 k-points, spin-polarised): 88 s on 4 vCPUs (Intel Xeon Platinum 8259CL).", "r²SCAN+rVV10 single point (80 atoms, 12 k-points, spin-polarised): 4 s on one H100 GPU.", "r²SCAN+rVV10 relaxation (80 atoms, 12 k-points, 15 steps): 2.4 min on 4 vCPUs (Intel Xeon 6975P-C).", "r²SCAN+rVV10 relaxation (80 atoms, 8 k-points, 9 steps): 6 s on one H100 GPU.", "r²SCAN+rVV10 relaxation, 2 runs (80 atoms): 17 s (48 k-points, 2 steps) and 24 s (8 k-points, 11 steps) on 16 vCPUs (AMD EPYC).", "r²SCAN+rVV10 single point with band energies (80 atoms, 12 k-points, bands at 44 k-points): 4 s on one H100 GPU.", "r²SCAN+rVV10 single point with band energies (80 atoms, 12 k-points, bands at 4 k-points): 26 s on 4 vCPUs (AMD EPYC 9R45).", "Together these used 30 vCPU-minutes and 13 s of an H100."]}}